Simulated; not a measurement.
{"property": "capture of carriers at a defect's level", "host": "wurtzite AlN", "formula": "AlN", "space_group": "P6_3mc", "defect": "Mo on a site of Al", "symbol": "Mo_Al", "level": "(+1/0)", "series": ["Capture at the levels of Mo_Al in wurtzite AlN", "Capture at the (+1/0) level of Mo_Al in wurtzite AlN, alone and with a neighbouring defect", "Capture at the (+1/0) level of defects on a site of Al in wurtzite AlN", "Capture at the (+1/0) level of Mo on a cation's site, in several hosts"], "method": "Every value is calculated by DFT, and not measured, in our plane-wave PAW DFT code. Each is under its method's name: the screened hybrid HSE06; DD-r²SCAN, which is r²SCAN with a share of 1/ε∞ = 0.236 of unscreened exact exchange; the middle-range hybrid HISS; or plain r²SCAN, whose gap is too narrow. The cell has 160 sites, on r²SCAN's lattice, with one mean-value k-point and smooth cutoffs centred on 480 eV (HSE06 and HISS) and 510 eV (DD-r²SCAN and r²SCAN). Each charge's start came from a search of many sites, shapes and spins in r²SCAN and HSE06. HSE06 relaxed those starts. To find two states that a downhill path joins, one charge's structure is then given the other charge and relaxed. Each method relaxed both states at those spins, and followed each along the line through the minima, with closed shells kept unpolarised. Lower electronic states were searched for at both minima's structures, and not at the other points. The points take a looser SCF tolerance than the default, which moved a test's energy by under 0.2 meV. Where the carrier leaves its orbital on the defect, the difference of the two curves is extended as a straight line. Levels have Kumagai and Oba's correction (Phys. Rev. B 89, 195205), and count from that method's own band edges. The ions beyond the cell are added, as a second vibration that a point charge displaces, to the relaxation energies, Huang–Rhys factors, light, barriers and cross-sections. Cross-sections follow Alkauskas, Yan and Van de Walle (Phys. Rev. B 90, 075202), on each method's anharmonic curves. All take HSE06's electron–phonon coupling with the bands within 26 meV of the edge, uncorrected for the cell's charge, and a point charge's Sommerfeld factor at HSE06's harmonic mean mass. That analysis is by our own code. There is no spin–orbit coupling, dispersion term, vibrational entropy or narrowing of the gap by vibrations.", "lab_check": {"result": "This kind missed most of the marks that were set before it was compared with measurements. Only its levels passed. The figures are HSE06's, mostly for Si, Ge and GaN, and no gate oxide or silicon nitride was checked.", "levels": "Passed in HSE06 and DD-r²SCAN, and missed in the other two. 55 of 57 were found, and missed by 0.13 eV on average (10% of the gap), and by up to 0.67. DD-r²SCAN's missed by 0.13, HISS's by 0.18 and r²SCAN's by 0.28. Differences within a host missed by 0.14 eV, which is 90% of their mean size, though those over 0.2 eV had the right sign in 93% of pairs. The only three in oxides (Ga₂O₃ and ZnO) were all about 0.4 eV too shallow (34 to 71% of their depth). HSE06's gaps of GaN and AlN are 8% too narrow, and the other hybrids' 5 to 16% too wide. Oxides' gaps may be further off.", "relaxation_energies": "Missed. 20 were too large by 0.17 eV on average (53% of the measured mean), as an offset and not a factor, and the other hybrids' were larger still. In GaN about 0.07 eV of that comes from how the measured ones are defined. Changes within a host were good to 28%, and those over 0.1 eV had the right sign in 96% of pairs. Ten phonon energies were 37% too low, largely as they leave out the ions beyond the cell.", "light": "Missed. All 16 energies were too low, by 0.45 eV on average (17%; DD-r²SCAN's missed by 12% and HISS's by 11%) and by up to 1.3 in ZnO, though changes over 0.2 eV within a host all had the right sign. Ten widths in GaN were within 11% on average, but their order was unreliable.", "cross_sections": "Missed badly. 30 of 44 got a value. The 16 that release under three times their relaxation energy were off by a median factor of 10, and by up to 10⁵. The other 14 were off by a median factor of about 6,000, and by up to 10¹⁰ or more, nearly all too low, as were all 7 at attractive centres.", "barriers": "Missed. The cross-sections' own had a value for only 11, which missed by 0.02 eV on average, or as much as their size. Of the 16 classical barriers on the curves, 8 were under 0.1 eV, and the rest were 0.12 to 2.3 eV. So a high barrier or a small cross-section here doesn't show that the real capture is slow."}, "known_error": "A random sample, of 69 levels of 25 defects, was repeated in HSE06 in a cell about twice as large, at one k-point. In gaps over 2 eV the levels moved by 0.3% of the gap on average, the relaxation energies by 1.5% of their mean and the barriers by 5% of theirs. In narrower gaps those were 1.3%, 7% and 27%, the last mostly in a few cases. Cross-sections typically moved under twofold, but at worst by over 10⁵ (in Ge). By the later, fuller set of those repeats, about one in nine distances between the minima, and one in seven Huang–Rhys factors, moved by 10% or more. Searching 26 crossings in all coordinates changed their barriers by about 20% of their mean, and lowered 5 by over 0.1 eV. In a small cell, VASP's HSE06 repeated 172 sums of the two relaxation energies to 0.3% of their mean in the wider gaps, and to 0.5% in the narrower. In one more it ended in another electronic state, and was 55% higher. A barrier that rests on an extended curve is rough. Searching 47 defects again, with three times the random moves, found a state that was over 0.1 eV lower at 5 of their 154 stable charges (3%), all in oxides.", "definitions": "Q is the mass-weighted distance along the straight line from the higher charge's minimum (x = 0) to the lower's (x = 1). A charge's relaxation energy is its energy at the other's structure above its own minimum. Its phonon energy is from the cell's curvature along Q about that minimum, and its Huang–Rhys factor counts the phonons in its relaxation. A barrier on the curves is the least classical energy at which the two states meet, with the carrier at its band's edge. Tunnelling or a crossing off the line can make a real activation energy far lower, and a repulsive centre's field adds to it. Marcus's is (released − λ)²/4λ, for the mean relaxation energy λ, where the two are within twofold. A capture is inverted if it releases more than the final charge's relaxation energy. Light's energies are vertical ones, between the level and that band's edge. They're given where they lie in the gap and both charges keep the carrier on the defect, and don't show that it glows. A width is at half height, for a Gaussian. It takes one vibration along the line for all those in the cell, and so is narrower than they would give wherever soft and stiff ones both take part. A cross-section is for direct capture by many phonons alone, into one final structure, and is the coefficient over √(3kT/m), with the density-of-states mass. It leaves out capture through excited or hydrogen-like states, other vibrations, Auger capture and light, so a real one can be far larger. The carrier is taken to be in its band, though many oxides trap holes by themselves. A host's atom between the sites, with an empty site beside it, has sometimes just swung aside by about 1 Å, with its bonds whole. A small v is a vacancy.", "notes_with_values_in_HSE06_unless_they_name_another_method": ["Some of these results are doubtful; see the notes after them."], "band_gap_eV": {"HSE06": 5.59, "DD-r²SCAN": 6.65, "HISS": 6.62, "r²SCAN": 4.91}, "level_above_valence_band_eV": {"HSE06": 3.75, "DD-r²SCAN": 4.33, "HISS": 4.18, "r²SCAN": 3.32}, "distance_between_the_minima_u½Å": {"HSE06": 1.9, "DD-r²SCAN": 1.71, "HISS": 1.74, "r²SCAN": 1.9}, "longest_move_of_an_atom_Å": {"HSE06": 0.17, "DD-r²SCAN": 0.15, "HISS": 0.15, "r²SCAN": 0.17}, "part_of_each_relaxation_energy_from_ions_beyond_the_cell_eV": 0.2, "states": [{"charge": 1, "net_spin_μB": 2, "structure_in_HSE06": "One Mo lies on a 4-fold site of Al, with 4 N at 1.96 to 2.06 Å.", "relaxation_energy_eV": {"HSE06": 0.75, "DD-r²SCAN": 0.77, "HISS": 0.8, "r²SCAN": 0.72}, "phonon_energy_meV": {"HSE06": 36, "DD-r²SCAN": 41, "HISS": 41, "r²SCAN": 35}, "Huang_Rhys_factor": {"HSE06": 17.0, "DD-r²SCAN": 16.0, "HISS": 16.0, "r²SCAN": 17.0}}, {"charge": 0, "net_spin_μB": 1, "structure_in_HSE06": "One Mo lies 0.35 Å from a 4-fold site of Al, with 5 N at 1.96 to 2.63 Å.", "relaxation_energy_eV": {"HSE06": 0.74, "DD-r²SCAN": 0.76, "HISS": 0.8, "r²SCAN": 0.71}, "phonon_energy_meV": {"HSE06": 37, "DD-r²SCAN": 41, "HISS": 41, "r²SCAN": 35}, "Huang_Rhys_factor": {"HSE06": 17.0, "DD-r²SCAN": 16.0, "HISS": 16.0, "r²SCAN": 16.0}}], "electron_capture": {"reaction": "Mo_Al(+1) + e⁻ → Mo_Al(0)", "centre": "attractive", "energy_released_eV": {"HSE06": 1.85, "DD-r²SCAN": 2.32, "HISS": 2.44, "r²SCAN": 1.59}, "barrier_rests_on_an_extended_curve_in": "HSE06, DD-r²SCAN, HISS and r²SCAN", "Marcus's_barrier_eV": {"HSE06": 0.41, "DD-r²SCAN": 0.78, "HISS": 0.84, "r²SCAN": 0.27}, "emitted_light_eV": {"HSE06": 1.1, "DD-r²SCAN": 1.55, "HISS": 1.64, "r²SCAN": 0.88}, "its_width_at_0_K_eV": {"HSE06": 0.47, "DD-r²SCAN": 0.5, "HISS": 0.5, "r²SCAN": 0.46}, "absorbed_light_that_frees_the_carrier_eV": {"HSE06": 2.59, "DD-r²SCAN": 3.08, "HISS": 3.24, "r²SCAN": 2.31}, "doubts_on_the_cross_section": "With the coupling at Mo_Al(+1) instead, HSE06 gives 2.8e-20 cm². An attractive centre often captures much faster through its hydrogen-like states.", "direct_multiphonon_cross_section_at_300_K_cm²": {"HSE06": 3.1e-19, "DD-r²SCAN": 7.7e-22, "HISS": 2.6e-22, "r²SCAN": 3.6e-18}, "its_range_among_the_hybrids_in_decades": 3.1, "in_HSE06": {"coupling_eV_per_u½Å": 0.0041, "coupling_taken_at": "Mo_Al(0)", "Sommerfeld_factor_at_300_K": 11.0, "coefficient_at_300_K_cm³_per_s": 6.7e-12, "cross_section_cm²": {"150 K": 2.2e-19, "450 K": 6.5e-19}, "its_activation_energy_near_300_K_eV": 0.03}}, "hole_capture": {"reaction": "Mo_Al(0) + h⁺ → Mo_Al(+1)", "centre": "neutral", "energy_released_eV": {"HSE06": 3.75, "DD-r²SCAN": 4.33, "HISS": 4.18, "r²SCAN": 3.32}, "barrier_on_the_curves_eV": {"HSE06": "over 2.5", "DD-r²SCAN": "over 2.5", "HISS": "over 2.5", "r²SCAN": "over 2.5"}, "Marcus's_barrier_eV": {"HSE06": "over 2.5", "DD-r²SCAN": "over 2.5", "HISS": "over 2.5", "r²SCAN": 2.38}, "emitted_light_eV": {"HSE06": 3.0, "DD-r²SCAN": 3.56, "HISS": 3.38, "r²SCAN": 2.6}, "its_width_at_0_K_eV": {"HSE06": 0.48, "DD-r²SCAN": 0.5, "HISS": 0.51, "r²SCAN": 0.47}, "absorbed_light_that_frees_the_carrier_eV": {"HSE06": 4.49, "DD-r²SCAN": 5.1, "HISS": 4.98, "r²SCAN": 4.02}, "doubts_on_the_cross_section": "In HSE06 the capture releases over three times its relaxation energy, where one vibration gives far too little, and other routes usually take over. The coupling along the line is very weak, as it is where symmetry forbids it, so other vibrations, or a band just past the edge, may carry the capture. The coupling is that of one of several orbitals of nearly the same energy, so the carrier's own may differ.", "direct_multiphonon_cross_section_at_300_K_cm²": {"HSE06": "under 1e-24", "DD-r²SCAN": "under 1e-24", "HISS": "under 1e-24", "r²SCAN": "under 1e-24"}, "in_HSE06": {"coupling_eV_per_u½Å": 0.0022, "coupling_taken_at": "Mo_Al(+1)", "Sommerfeld_factor_at_300_K": 1.0}}, "agreement_between_methods": {"the_level_lies": {"in the gap's upper half": "HSE06, DD-r²SCAN, HISS and r²SCAN"}, "the_lower_barrier_on_the_curves_is": {"the electron's": "HSE06, DD-r²SCAN, HISS and r²SCAN"}, "the_electron's_capture_is": {"inverted": "HSE06, DD-r²SCAN, HISS and r²SCAN"}, "the_hole's_capture_is": {"inverted": "HSE06, DD-r²SCAN, HISS and r²SCAN"}, "range_of_λ_among_the_hybrids_as_percent_of_its_mean": 7}, "atoms_in_HSE06": {"orbital_that_takes_the_carrier": "By Löwdin's projections at x = 0.5 and one k-point, which can make like atoms differ, it has 77% on Mo1 (mostly d), and 1% on the half of the atoms that is furthest from the defect.", "bonds_and_near_distances_that_change_most_Å_from_+1_to_0": ["N5–Mo1 2.808 → 2.631", "N4–Mo1 2.057 → 2.219", "N3–Mo1 1.965 → 2.037", "N1–Mo1 1.963 → 2.031", "N3–Al2 1.905 → 1.857", "Al1–N1 1.904 → 1.857"], "columns": "atom | place at x = 0, in Å from the defect's middle | move to x = 1, in Å | moments at x = 0 and 1, in μB | Bader charges likewise", "nearest_atoms": ["Mo1 | 0.00 0.00 0.00 | 0.06 0.03 -0.16 | 1.50 0.76 | 1.88 1.52", "N1 | -1.66 0.96 -0.45 | -0.07 0.02 0.00 | 0.06 0.02 | -2.14 -2.24", "N2 | 1.66 0.96 -0.44 | 0.08 0.04 -0.01 | 0.06 0.07 | -2.14 -2.20", "N3 | 0.00 -1.91 -0.44 | -0.02 -0.07 0.00 | 0.06 0.02 | -2.14 -2.25", "N4 | 0.00 0.00 2.06 | 0.00 0.00 0.00 | 0.07 0.02 | -2.19 -2.29", "N5 | 0.00 0.00 -2.81 | 0.00 0.00 0.02 | 0.00 0.01 | -2.45 -2.46", "Al1 | -3.17 -0.01 0.19 | 0.01 0.00 0.01 | 0.01 0.01 | 2.48 2.48", "Al2 | -1.59 -2.74 0.19 | 0.01 0.00 0.01 | 0.01 0.01 | 2.48 2.48"]}, "curves_in_HSE06": {"columns": "x | Q in u½Å | the cell's energy in eV above its own minimum, of Mo_Al(+1) | of Mo_Al(0). Brackets mark a point that the curve leaves out, as one charge's electrons are changing their state there or before it, and a dash one that wasn't obtained.", "points": ["-2.12 | -4.02 | 2.631 | –", "-1.59 | -3.01 | 1.417 | –", "-1.05 | -1.99 | 0.604 | –", "-0.51 | -0.96 | 0.140 | (1.120)", "0.00 | 0.00 | 0.000 | 0.543", "0.25 | 0.47 | 0.034 | 0.311", "0.50 | 0.95 | 0.136 | 0.140", "0.75 | 1.42 | 0.307 | 0.036", "1.00 | 1.90 | 0.545 | 0.000", "1.50 | 2.84 | 1.223 | 0.145", "2.01 | 3.81 | 2.193 | 0.606", "2.52 | 4.79 | 3.450 | 1.404", "3.06 | 5.81 | 5.043 | 2.603"]}, "host_crystal": {"primitive_cell_Å": ["3.1071 0.0000 0.0000", "-1.5536 2.6908 0.0000", "0.0000 0.0000 4.9789"], "supercell_matrix": [[-4, 0, 0], [1, -2, 2], [2, 5, 0]], "nearest_image_Å": 12.4, "means_over_directions_in_r²SCAN": {"optical_permittivity": 4.24, "static_permittivity": 8.23, "mean_longitudinal_optical_phonon_meV": 113}, "masses_of_one_band_and_valley_in_HSE06": {"electron": {"density_of_states": 0.3, "harmonic_mean": 0.3}, "hole": {"density_of_states": 1.6, "harmonic_mean": 0.64}}}, "notes_on_the_results": {"notes_with_values_in_HSE06_unless_they_name_another_method": ["In the search for starts Mo_Al(0) had another spin within 0.1 eV, so its spin is undecided.", "At the other charge's structure Mo_Al(0) has a lower electronic state than the one whose values are given: by 0.08 eV in DD-r²SCAN (net spin 3 μB)."]}, "run_times": ["HSE06 relaxation and search for lower electronic states in our DFT code, 3 runs (160 atoms): 18 to 52 s each on one H100.", "HSE06 in our DFT code: both charges' relaxations, the points of both curves, and the searches for lower electronic states (160 atoms): 197 s on one H100.", "HSE06 relaxation of the perfect supercell, and band edges in the primitive cell, in our DFT code (160 atoms): 16 s on one H200.", "HSE06 electron–phonon couplings with the band edges in our DFT code (160 atoms): 114 s on one H100.", "DD-r²SCAN in our DFT code: both charges' relaxations, the points of both curves, and the searches for lower electronic states (160 atoms): 264 s on one H100.", "DD-r²SCAN relaxation of the perfect supercell, and band edges in the primitive cell, in our DFT code (160 atoms): 17 s on one H200.", "HISS in our DFT code: both charges' relaxations, the points of both curves, and the searches for lower electronic states (160 atoms): 273 s on one H100.", "HISS relaxation of the perfect supercell, and band edges in the primitive cell, in our DFT code (160 atoms): 34 s on one H200.", "r²SCAN in our DFT code: both charges' relaxations, the points of both curves, and the searches for lower electronic states (160 atoms): 885 s on 32 vCPUs (AMD EPYC 9755).", "r²SCAN relaxation of the perfect supercell, and band edges in the primitive cell, in our DFT code (160 atoms): 12 s on one H200."]}